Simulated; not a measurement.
{"formula": "RbNaAgP", "space_group": "P2_1/m", "property": "electric field gradients and quadrupole couplings", "method": {"name": "r²SCAN+rVV10", "program": "dft", "known_error": "In our tests on 74 crystals, 83 quadrupole couplings of various elements lay typically 10% from the measured ones, and within 25% four times in five, though small ones can be far off."}, "notes": ["The gradients are for atoms at rest. Vzz is the tensor's principal value of largest size. A coupling is the size of eQVzz/h, for the isotope's tabulated quadrupole moment Q (Stone, IAEA, INDC(NDS)-0833, 2021).", "The remaining notes are on the crystal's structure and ground state.", "The gap in r²SCAN+rVV10 is typically 20 to 30% too narrow, by our tests."], "structure": {"cell": {"a": 6.208, "b": 5.575, "c": 6.392, "beta": 99.85}, "sites": [["Rb", "2e", 0.1986, 0.25, 0.5405], ["Na", "2e", 0.4673, 0.25, 0.1243], ["Ag", "2a", 0, 0, 0], ["P", "2e", 0.7213, 0.25, 0.7869]], "relaxed_in": "r²SCAN+rVV10", "starting_structure": "a calculated one from the Open Quantum Materials Database"}, "values": {"sites": {"Rb": {"Vzz_1e21_V_per_m2": 2.37, "asymmetry": 0.76, "isotope": "87Rb", "quadrupole_coupling_size_MHz": 7.66, "highest_NQR_line_MHz": 4.18}, "Na": {"Vzz_1e21_V_per_m2": 1.44, "asymmetry": 0.25, "Vzz_axis": "at 73° to its shortest bond (to P)", "isotope": "23Na", "quadrupole_coupling_size_MHz": 3.63, "highest_NQR_line_MHz": 1.83}, "Ag": {"Vzz_1e21_V_per_m2": -21.7, "asymmetry": 0.28}, "P": {"Vzz_1e21_V_per_m2": -2.63, "asymmetry": 0.61}}}, "ground_state": {"method": "r²SCAN+rVV10", "program": "dft", "energy_above_hull_meV_per_atom": 31, "magnetic_order": "none"}, "run_times": {"this_property": ["r²SCAN+rVV10 single point with electric field gradients (8 atoms, 168 k-points): 23 s on 4 vCPUs (Intel Xeon)."]}}